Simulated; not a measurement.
{"formula": "C7H6FNO", "space_group": "P2_1/c", "property": "band gap", "method": {"name": "HSE06, without phonons or spin–orbit coupling, but for the values that name the coupling", "program": "dft", "known_error": "In our tests on crystals of molecules or rare-gas atoms, HSE06's gap was 2 to 4.6 eV narrower than our G₀W₀'s and 3.8 narrower than one measured band gap, though 0.3 above one edge of absorption."}, "notes": ["HSE06's band edges were sought on its k-mesh, at points where the ground state's bands lie at or near their edges, and where its own levels pointed to a narrower gap. So a place that symmetry doesn't fix is usually taken from those bands, and is only rough.", "Coordinates of k are in the reciprocal axes of the conventional cell."], "values": {"band_gap_eV": 4.72, "gap_type": "indirect", "valence_top_at": "zone-boundary point k = (0.5, 0, 0)", "conduction_bottom_at": "Γ", "least_direct_gap_eV": 4.78, "least_direct_gap_at": "near k = (0.33, 0, −0.11)", "band_gap_with_spin_orbit_eV": 4.72}, "structure": {"cell": {"a": 8.508, "b": 7.655, "c": 9.477, "beta": 91.87}, "sites": [["C", "4e", 0.0941, 0.0742, 0.3443], ["C", "4e", 0.1264, 0.2086, 0.4385], ["C", "4e", 0.1754, 0.5813, 0.8626], ["C", "4e", 0.2343, 0.1931, 0.5502], ["C", "4e", 0.2836, 0.6032, 0.975], ["C", "4e", 0.3116, 0.0349, 0.569], ["C", "4e", 0.3712, 0.7291, 0.4857], ["H", "4e", 0.0078, 0.0905, 0.2589], ["H", "4e", 0.1546, 0.6879, 0.7894], ["H", "4e", 0.258, 0.1967, 0.1194], ["H", "4e", 0.3969, 0.0207, 0.6554], ["H", "4e", 0.4079, 0.7477, 0.7017], ["H", "4e", 0.4945, 0.5677, 0.6168], ["O", "4e", 0.3904, 0.6399, 0.3769], ["N", "4e", 0.4289, 0.6798, 0.6116], ["F", "4e", 0.0491, 0.1391, 0.921]], "relaxed_in": "r²SCAN+rVV10", "starting_structure": "a measured one from the Crystallography Open Database"}, "ground_state": {"method": "r²SCAN+rVV10", "program": "dft", "energy_above_hull_meV_per_atom": 235, "band_gap_eV": 3.9, "magnetic_order": "none"}, "notes_on_the_results": {"notes": ["Spin–orbit coupling doesn't change the gap in r²SCAN on this structure, and so is taken not to change HSE06's.", "The remaining notes are on the crystal's structure and ground state.", "Its volume ends 5% smaller than in the measured structure from which it began. The calculation leaves out thermal and zero-point expansion."]}, "run_times": {"this_property": ["HSE06 single point with band energies (64 atoms, 8 k-points, bands at 6 k-points): 39 s on 16 vCPUs (Intel Xeon).", "r²SCAN single point, 2 runs (64 atoms): 13 s (3×3×3 k-mesh) and 22 s (72 k-points) on 16 vCPUs (Intel Xeon).", "r²SCAN single point with band energies, 2 runs (64 atoms, 3×3×3 k-mesh): 22 s (bands at 32 k-points) and 50 s (bands at 69 k-points) on 16 vCPUs (Intel Xeon).", "r²SCAN+SOC single point with band energies (64 atoms, 3×3×3 k-mesh, with a search for the band edges over many further k-points): 52 s on 16 vCPUs (Intel Xeon).", "Together these used 53 vCPU-minutes.", "Of these, the runs added for a study of the band edges with spin–orbit coupling (methods run: r²SCAN, r²SCAN+SOC) used 42 vCPU-minutes.", "A calculation may also rest on runs that weren't added for it."]}}